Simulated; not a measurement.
{"formula": "MgMn5Ti(PO4)6", "space_group": "P1", "property": "magnetic ground state among collinear orders", "method": {"name": "r²SCAN+U (U = 1.7 eV on Mn and 1.4 eV on Ti)", "program": "dft", "known_error": "On oxides and halides with a U in our tests, it told rightly whether a magnet has a net moment or is an antiferromagnet in 158 of 184, missed measured ordered moments by 0.3 μB on average, and gave an order to 10 of 11 that really have none. Its competing phases and elements may have used any of our builds. Put on one zero, their energies agreed within 0.13 meV per atom in nine of ten, but about one magnetic run in fifty ended in another state."}, "notes": ["The moments are spins alone, and a site's is that within a sphere whose radius is about 0.4 of its atom's shortest bond.", "A label such as Mn1 counts that element's sites, in the structure's order.", "In our tests on oxides of divalent Mn or Ni, the gap in r²SCAN with a U was mostly too narrow, by up to 1.8 eV."], "caution": "Some of these results are doubtful; see the notes after them.", "structure": {"cell": {"a": 8.596, "b": 8.631, "c": 8.666, "alpha": 88.29, "beta": 60.31, "gamma": 60.25}, "sites": [["Mg", "1a", -0.001, 0.0019, 0.001], ["Mn", "1a", 0.1957, 0.3957, 0.1867], ["Mn", "1a", 0.2353, 0.8692, 0.6374], ["Mn", "1a", 0.4833, 0.2531, 0.7599], ["Mn", "1a", 0.5134, 0.7344, 0.2246], ["Mn", "1a", 0.7454, 0.1202, 0.3632], ["Ti", "1a", 0.7975, 0.5944, 0.7955], ["P", "1a", 0.284, 0.4959, 0.4853], ["P", "1a", 0.2971, 0.6963, 0.9955], ["P", "1a", 0.6958, 0.788, 0.4967], ["P", "1a", 0.7145, 0.9888, 0.9762], ["P", "1a", 0.9932, 0.2089, 0.5046], ["P", "1a", 0.9968, 0.2991, 0.9996], ["O", "1a", 0.0481, 0.5894, 0.6527], ["O", "1a", 0.0846, 0.2602, 0.3261], ["O", "1a", 0.0928, 0.8635, 0.16], ["O", "1a", 0.1192, 0.1342, 0.8333], ["O", "1a", 0.1656, 0.3202, 0.9983], ["O", "1a", 0.182, 0.0132, 0.4733], ["O", "1a", 0.2924, 0.7513, 0.824], ["O", "1a", 0.3142, 0.5106, 0.9935], ["O", "1a", 0.3161, 0.4039, 0.3156], ["O", "1a", 0.3324, 0.6469, 0.4407], ["O", "1a", 0.4255, 0.3542, 0.5444], ["O", "1a", 0.491, 0.6672, 0.9933], ["O", "1a", 0.5241, 0.7957, 0.4686], ["O", "1a", 0.5415, 0.1494, 0.961], ["O", "1a", 0.6388, 0.9845, 0.5495], ["O", "1a", 0.679, 0.7121, 0.6642], ["O", "1a", 0.6878, 0.8234, 0.9817], ["O", "1a", 0.7129, 0.0325, 0.1472], ["O", "1a", 0.8004, 0.2034, 0.5501], ["O", "1a", 0.8341, 0.4883, 0.9963], ["O", "1a", 0.87, 0.2515, 0.169], ["O", "1a", 0.9087, 0.6571, 0.3202], ["O", "1a", 0.9158, 0.3525, 0.6706], ["O", "1a", 0.9401, 0.9398, 0.8111]], "relaxed_in": "r²SCAN+U (U = 1.7 eV on Mn and 1.4 eV on Ti)", "starting_structure": "a calculated one from the Materials Project"}, "values": {"magnetic_order": "ferrimagnetic", "kind_of_order_is_decided_in_this_method": false, "net_moment_μB_per_formula_unit": 3.0, "magnetisation_T": 0.075, "site_moments_μB": {"Mn1": 3.33, "Mn2": 3.37, "Mn3": 4.23, "Mn4": -4.3, "Mn5": -4.18, "O13": -0.04, "O14": 0.04}, "list_of_orders": [{"order": "the ground state's order (spins opposed in all of the Mn3–Mn5 pairs at 2.90 Å, all of the Mn2–Mn4 pairs at 3.00 Å, none of the Mn1–Mn3 pairs at 3.08 Å, none of the Mn2–Mn3 pairs at 4.96 Å and all of the Mn1–Mn4 pairs at 4.99 Å)", "energy_meV_per_magnetic_atom": -5.3}, {"order": "spins opposed in all of the Mn3–Mn5 pairs at 2.90 Å, all of the Mn2–Mn4 pairs at 3.00 Å, none of the Mn1–Mn3 pairs at 3.08 Å, none of the Mn2–Mn3 pairs at 4.96 Å and none of the Mn1–Mn4 pairs at 4.99 Å", "energy_meV_per_magnetic_atom": -5.0}, {"order": "spins opposed in all of the Mn3–Mn5 pairs at 2.90 Å, all of the Mn2–Mn4 pairs at 3.00 Å, none of the Mn1–Mn3 pairs at 3.08 Å, all of the Mn2–Mn3 pairs at 4.96 Å and none of the Mn1–Mn4 pairs at 4.99 Å", "energy_meV_per_magnetic_atom": -4.8}, {"order": "parallel spins", "energy_meV_per_magnetic_atom": 0}]}, "ground_state": {"method": "r²SCAN+U", "program": "dft", "energy_above_hull_meV_per_atom": 82}, "notes_on_the_results": {"notes": ["By their coarse meshes of k-points, the list's energies can be several meV off.", "The magnetic order is undecided, since the lowest states are too close to rank with confidence. One of them has opposed spins and no net moment, and the values are for another. Spins are opposed in all of the Mn3–Mn5 pairs at 2.87 Å and in all of the Mn2–Mn4 pairs at 2.98 Å.", "This is the lowest state found from 44 collinear starts. The list's distances and energies, per Mn, are from rougher runs with fewer k-points, on the structure relaxed from parallel spins. With the two compared states relaxed and with the full k-points, this state lies 6.1 meV per Mn below parallel spins. The list leaves out further states, from −4.7 up.", "The electrons with a U may settle in several states, and this is the lowest that a search found in this cell."]}}